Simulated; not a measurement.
{"formula": "BaTiO3", "space_group": "P6_3/mmc", "property": "point defect", "of": {"defect": "Nb on Ti's site", "site": ["Ti", "2a", 0, 0, 0]}, "method": {"name": "HSE06 supercell at one k-point, with the atoms held where r²SCAN left them after a search in PBEsol, and corrected for its size", "program": "VASP 6.6.1, with our DFT code for the band gap and the permittivities, and pydefect 0.10.1 for the correction"}, "notes": ["Only the nearest neighbours are listed, so longer bonds may be left out.", "A shallow level's depth isn't the hybrid's own, since the model takes its mass and permittivity from the study in r²SCAN. In such a compound of Ti, HSE06's gap may be too wide as well as too narrow, and the levels' depths err with it.", "The remaining notes are on the crystal's structure and ground state.", "The crystal lies 8 meV per atom above another structure of this formula, a measured one (COD 9016624) in space group R3m.", "A real form can lie above another if it is made at high pressure or temperature. DFT can also misrank two forms, as r²SCAN puts rutile above anatase, and hcp Co above bcc.", "The gap in r²SCAN is typically 20 to 30% too narrow, by our tests."], "caution": "Some of these results are doubtful; see the notes after them.", "values": {"host_band_gap_eV": 3.32, "stable_charges": [1, 0], "further_charges_may_be_stable": true, "transition_levels": [{"charges": "+1/0", "above_valence_band_eV": 3.32, "below_conduction_band_eV": 0.0, "kind": "shallow donor"}]}, "structure": {"cell": {"a": 5.727, "c": 13.954}, "sites": [["Ba", "2b", 0, 0, 0.25], ["Ba", "4f", "1/3", "2/3", 0.097], ["Ti", "2a", 0, 0, 0], ["Ti", "4f", "1/3", "2/3", 0.6537], ["O", "6h", 0.5179, 0.0358, 0.25], ["O", "12k", 0.1652, 0.3304, 0.5806]], "relaxed_in": "r²SCAN", "starting_structure": "a measured one from the Crystallography Open Database"}, "ground_state": {"method": "r²SCAN", "program": "our DFT code", "energy_above_hull_meV_per_atom": 8, "magnetic_order": "none"}, "notes_on_the_results": {"notes": ["The perfect crystal gains by a distortion that a defect or a carrier set off in another calculation, so it is probably unstable at 0 K, and these numbers are for the undistorted form.", "Charges from +1 to −1 were calculated, in a supercell of 90 atoms whose images lie 9.9 Å apart. There, at one mean-value k-point, away from Γ, VASP relaxed ten defect structures with PBEsol, and then, with r²SCAN, the best at each charge that the defect held. A relaxation stops, often at its first step in the second functional, once it is predicted to gain under 4 meV more in the first or 8 meV in the second, and that gain is counted. One that runs out of steps may have up to 50 meV left. The size correction (after Kumagai and Oba) uses a static permittivity taken as 121 to over 200 by axis. In our DFT code's perturbation theory with r²SCAN a polar vibration is imaginary, at 123i cm⁻¹, so the crystal has no static permittivity of its own, and that vibration is taken as real and very soft. Of two sites it is on the one that is lowest at a charge of +1, by 0.11 eV in PBEsol. Its other charges were started only there, and on another site its levels may differ.", "VASP then ran HSE06 on two of the defect's structures and on the perfect cell, with the atoms held. Those are the states that were stable in r²SCAN or might become so, with any other spin that lay lowest in PBEsol but that neither of the two could hold, and the hybrid hasn't tested any other charge. The valence-band top is the perfect cell's highest level, moved by r²SCAN's step from its k-point to the true top, and the gap of 3.3 eV is HSE06's by our DFT code.", "As the Fermi level rises through the gap, the defect's charge goes from +1 to 0. (+1/0) is shallow: no deeper state of its electron was found, and a hydrogen-like model with a calculated band mass of 0.73 free-electron masses binds it by under 0.01 eV. No negative state was found to be stable in the gap (but no starting structure put a second electron into the first one's distortion).", "Counting from the valence-band top, the study from r²SCAN's energies, in the same gap, has (+1/0) at 3.31 eV. That study's energy at a charge of 0 isn't plain r²SCAN's, whose self-interaction tends to spread a carrier. The trapped electron's energy is taken from its orbital, as calculated in the same structure without that carrier. Not all of that study's levels are settled.", "At a charge of +1, it has 6 O at 2.01 Å, where Ti had 6 O at 1.99 Å.", "Where Nb has a partly filled d or f shell, its levels are less sure, since its structures and spins come from semilocal functionals, and a hybrid too can misplace such a shell. At a charge of −1 the extra electrons spread widely from each of the search's usual starting structures that settled in PBEsol, whose conduction band lies too low. So three distorted starting structures were relaxed again at a k-point where that band lies 0.19 eV higher. None gave a settled structure with those electrons localised in the gap. A DX centre isn't ruled out."], "on_the_method": {"known_error": "Twenty donors' levels were 0.13 eV from measured ones on average, but the eight deeper than 0.1 eV were 0.3 off and the worst 1.2."}}, "run_times": {"this_property": ["Our DFT code, r²SCAN single point (30 atoms, 32 k-points): 21 s on 4 vCPUs (Intel Xeon Platinum 8488C).", "Our DFT code, HSE06 single point (30 atoms, 32 k-points): 66 s on 16 vCPUs (AMD EPYC).", "Our DFT code, r²SCAN single point with band energies (30 atoms, 75 k-points, bands at 4 k-points): 23 s on 4 vCPUs (Intel Xeon 6975P-C).", "Our DFT code, r²SCAN DFPT Γ-point phonons, permittivity and Born charges with their ground state (30 atoms, 50 k-points, further k-points of its own for the field's response): 1.8 min on 16 vCPUs (AMD EPYC).", "pydefect, finite-size charge corrections, 14 runs: 2 to 4 s each on 4 vCPUs, summing to 32 s.", "Its runs, timed or not, include those on the perfect crystal, and the semilocal search for the defect's structures."]}}